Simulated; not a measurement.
{"formula": "C12H32Se2Si4", "space_group": "P-1", "property": "band gap under pressure", "method": {"name": "r²SCAN+rVV10, from cells of slightly less and more volume with the shape and atoms relaxed, at 0 K", "program": "dft", "known_error": "In our tests of r²SCAN on nine mostly stiff crystals without moments, the gap's dE/d ln V was on average 1.0 eV from the measured one and its dE/dP 7 meV per GPa, though a soft crystal's error per GPa can be many times that."}, "notes": ["Its molecules, chains or layers are only weakly bound to one another, so the modulus, and any slope per GPa, is rough.", "The remaining notes are on the crystal's structure and ground state.", "In a crystal of molecules, the gap in r²SCAN+rVV10 was typically 35 to 45% narrower than by G₀W₀ in our tests."], "caution": "Some of these results are doubtful; see the notes after them.", "values": {"gap_slope_with_pressure_meV_per_GPa": 90.5, "gap_slope_with_log_volume_eV": -0.8, "least_direct_gap_slope_with_log_volume_eV": -0.62, "hydrostatic_bulk_modulus_GPa": 8.9}, "structure": {"cell": {"a": 6.082, "b": 7.926, "c": 11.332, "alpha": 103.24, "beta": 95.37, "gamma": 106.63}, "sites": [["Si", "2i", 0.1194, 0.3813, 0.2169], ["Si", "2i", 0.1561, 0.1433, 0.3005], ["C", "2i", 0.0097, 0.539, 0.3294], ["C", "2i", 0.099, 0.7155, 0.931], ["C", "2i", 0.1219, 0.9686, 0.6487], ["C", "2i", 0.2303, 0.9642, 0.1844], ["C", "2i", 0.397, 0.2373, 0.4378], ["C", "2i", 0.4056, 0.5167, 0.1853], ["H", "2i", 0.0135, 0.3519, 0.7096], ["H", "2i", 0.1089, 0.0851, 0.6157], ["H", "2i", 0.1583, 0.5331, 0.6504], ["H", "2i", 0.1324, 0.5999, 0.416], ["H", "2i", 0.1586, 0.8724, 0.5733], ["H", "2i", 0.1735, 0.6126, 0.9505], ["H", "2i", 0.2384, 0.8349, 0.9256], ["H", "2i", 0.2713, 0.018, 0.7233], ["H", "2i", 0.3115, 0.883, 0.2289], ["H", "2i", 0.3492, 0.0288, 0.1292], ["H", "2i", 0.3598, 0.3394, 0.5089], ["H", "2i", 0.3814, 0.6149, 0.1355], ["H", "2i", 0.4192, 0.1294, 0.4783], ["H", "2i", 0.4376, 0.697, 0.5879], ["H", "2i", 0.4902, 0.4303, 0.1297], ["H", "2i", 0.4731, 0.406, 0.7292], ["Se", "2i", 0.0498, 0.2002, 0.9311]], "relaxed_in": "r²SCAN+rVV10", "starting_structure": "a measured one from the Crystallography Open Database"}, "ground_state": {"method": "r²SCAN+rVV10", "program": "dft", "energy_above_hull_meV_per_atom": 115, "band_gap_eV": 3.71, "magnetic_order": "none"}, "notes_on_the_results": {"notes": ["With 2% less and more volume (steps of 0.02 in ln V), and the shape and atoms relaxed, the pressure changes by +0.19 and −0.16 GPa, which is a bulk modulus of 8.9 GPa. Each 1% of volume changes a by 0.45%, b by 0.32% and c by 0.23%, and the angles too.", "The r²SCAN+rVV10 gap changes by +18 meV when squeezed and by −14 meV when stretched, so dE/d ln V is −0.80 eV and dE/dP is 90.5 meV per GPa.", "The least direct gap changes by +13 meV when squeezed and by −12 meV when stretched, so its dE/d ln V is −0.62 eV and its dE/dP is 69.6 meV per GPa.", "A slope of under 1 eV in the volume is within the method's error, so even its sign is unsure."]}, "run_times": {"this_property": ["r²SCAN+rVV10 relaxation in a fixed cell, 11 runs (50 atoms, 90 k-points): from 30 s (3 steps) to 2.0 min (6 steps) on 16 vCPUs (Intel Xeon), summing to 13 min.", "r²SCAN+rVV10 single point with band energies, 3 runs (50 atoms, 24 k-points, bands at 47 k-points): 8 to 15 s each on 16 vCPUs, summing to 37 s.", "Together these used 3.5 vCPU-hours."]}}